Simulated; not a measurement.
{"formula": "WP3O9", "space_group": "Cc", "property": "electric field gradients and quadrupole couplings", "method": {"name": "r²SCAN+U (U = 3 eV on W)", "program": "dft", "known_error": "In our tests on 74 crystals, none a known magnet or with a U, 83 quadrupole couplings lay typically 10% from the measured ones, but small ones can be far off, and in four salts with nearly degenerate d orbitals Fe's Mössbauer splittings were mostly 1.6 to 3 times too large."}, "notes": ["The gradients are for atoms at rest. Vzz is the tensor's principal value of largest size. A coupling is the size of eQVzz/h, for the isotope's tabulated quadrupole moment Q (Stone, IAEA, INDC(NDS)-0833, 2021). A site's number counts its element's sites in the structure's order.", "Spin–orbit coupling is left out, which can move the gradients at and beside W. In our tests it moved some heavy elements' by next to nothing, and Bi's in Bi₂Se₃ by over half.", "We haven't compared a gradient at W with measurement, so the known error doesn't cover it.", "The gradients are those of the magnetic state, whose order, uneven filling of the orbitals or slight distortion can give a site a gradient or an asymmetry that the structure's symmetry forbids. Where it makes a site's atoms differ, the largest is given. An NQR line leaves out the hyperfine field of that order, which would split it.", "The remaining notes are on the crystal's structure and ground state.", "The gap in r²SCAN+U may be too narrow, but a U on Mo or W can also open a gap in a crystal that is really a metal.", "The magnetic orders were compared without spin–orbit coupling, which is strong on W, and can change which is lowest.", "r²SCAN+U can choose the wrong magnetic order, or give one to a crystal that really has none."], "caution": "Some of these results are doubtful; see the notes after them.", "structure": {"cell": {"a": 13.586, "b": 6.64, "c": 9.646, "beta": 127.06}, "sites": [["W", "4a", 0, 0.2383, 0], ["P", "4a", 0.1435, 0.1034, 0.8269], ["P", "4a", 0.2435, 0.4339, 0.7337], ["P", "4a", 0.3557, 0.0871, 0.6724], ["O", "4a", 0.0376, 0.1195, 0.8344], ["O", "4a", 0.1278, 0.0353, 0.1939], ["O", "4a", 0.1551, 0.4217, 0.0962], ["O", "4a", 0.1728, 0.3214, 0.795], ["O", "4a", 0.2678, 0.0561, 0.0116], ["O", "4a", 0.2663, 0.2692, 0.6355], ["O", "4a", 0.361, 0.4888, 0.3925], ["O", "4a", 0.3913, 0.0194, 0.3322], ["O", "4a", 0.457, 0.1587, 0.6669]], "relaxed_in": "r²SCAN+U (U = 3 eV on W)", "starting_structure": "a calculated one from the Alexandria database"}, "values": {"sites": {"W": {"Vzz_1e21_V_per_m2": 2.36, "asymmetry": 0.88}, "P1": {"Vzz_1e21_V_per_m2": -6.43, "asymmetry": 0.52}, "P2": {"Vzz_1e21_V_per_m2": -6.48, "asymmetry": 0.84}, "P3": {"Vzz_1e21_V_per_m2": -7.02, "asymmetry": 0.55}, "O1": {"Vzz_1e21_V_per_m2": 9.87, "asymmetry": 0.11, "Vzz_axis": "towards a neighbouring P", "isotope": "17O", "quadrupole_coupling_size_MHz": 6.11, "highest_NQR_line_MHz": 1.83}, "O2": {"Vzz_1e21_V_per_m2": 10.0, "asymmetry": 0.11, "Vzz_axis": "towards a neighbouring P", "isotope": "17O", "quadrupole_coupling_size_MHz": 6.21, "highest_NQR_line_MHz": 1.86}, "O3": {"Vzz_1e21_V_per_m2": 10.3, "asymmetry": 0.25, "Vzz_axis": "towards a neighbouring P", "isotope": "17O", "quadrupole_coupling_size_MHz": 6.39, "highest_NQR_line_MHz": 1.9}, "O4": {"Vzz_1e21_V_per_m2": 14.5, "asymmetry": 0.33, "Vzz_axis": "at 18° to its shortest bond (to P)", "isotope": "17O", "quadrupole_coupling_size_MHz": 8.95, "highest_NQR_line_MHz": 2.63}, "O5": {"Vzz_1e21_V_per_m2": 15.4, "asymmetry": 0.23, "Vzz_axis": "at 14° to its shortest bond (to P)", "isotope": "17O", "quadrupole_coupling_size_MHz": 9.54, "highest_NQR_line_MHz": 2.83}, "O6": {"Vzz_1e21_V_per_m2": 14.7, "asymmetry": 0.27, "Vzz_axis": "at 18° to its shortest bond (to P)", "isotope": "17O", "quadrupole_coupling_size_MHz": 9.08, "highest_NQR_line_MHz": 2.68}, "O7": {"Vzz_1e21_V_per_m2": 10.2, "asymmetry": 0.11, "Vzz_axis": "towards a neighbouring P", "isotope": "17O", "quadrupole_coupling_size_MHz": 6.33, "highest_NQR_line_MHz": 1.89}, "O8": {"Vzz_1e21_V_per_m2": 10.2, "asymmetry": 0.29, "Vzz_axis": "towards a neighbouring P", "isotope": "17O", "quadrupole_coupling_size_MHz": 6.34, "highest_NQR_line_MHz": 1.87}, "O9": {"Vzz_1e21_V_per_m2": 10.3, "asymmetry": 0.11, "Vzz_axis": "towards a neighbouring P", "isotope": "17O", "quadrupole_coupling_size_MHz": 6.35, "highest_NQR_line_MHz": 1.9}}}, "ground_state": {"method": "r²SCAN+U", "program": "dft", "energy_above_hull_meV_per_atom": 0, "magnetic_order": "ferromagnetic", "kind_of_order_is_decided_in_this_method": false}, "notes_on_the_results": {"notes": ["By Löwdin's projections, O4's p orbital along the axis of Vzz holds 1.48 electrons, and the two across it 1.82 each on average; O5's p orbital along the axis of Vzz holds 1.48 electrons, and the two across it 1.83 each on average; O6's p orbital along the axis of Vzz holds 1.48 electrons, and the two across it 1.82 each on average. These counts move charge from anions to cations, so they compare only between sites with like neighbours, and to about 0.03 electron. In our tests such counts followed large changes of a gradient, but not always those of about 10%.", "Where the asymmetry is near 1, Vzz's sign and axis say little.", "The remaining notes are on the crystal's structure and ground state.", "The magnetic order is undecided, since the lowest states are too close to rank with confidence.", "The gap depends on the order: in r²SCAN+U and on the same k-points, another state, with opposed spins and no net moment, has a gap that is 0.17 eV wider."]}, "run_times": {"this_property": ["r²SCAN+U single point with electric field gradients (26 atoms, 120 k-points, spin-polarised): 41 s on 16 vCPUs (AMD EPYC).", "r²SCAN+U single point (26 atoms, 120 k-points, spin-polarised): 59 s on 16 vCPUs (AMD EPYC).", "Together these used 27 vCPU-minutes."]}}